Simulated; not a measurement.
{"formula": "K2CmF7", "space_group": "C2/c", "property": "effective masses", "method": {"name": "r²SCAN without spin–orbit coupling or phonons, as the bare bands' conductivity masses, averaged over each edge's carriers at 300 K", "program": "The DFT code and BoltzTraP2 26.3.1"}, "notes": ["A carrier's mass is the harmonic mean over directions.", "The distance to the next band is the least at one k-point, among the states within 0.1 eV of the edge.", "A density-of-states mass is that of one band with both spins which would hold as many carriers.", "The moments are held in their order, which a real crystal may have lost at 300 K. Another order, even of nearly the same energy, can halve or double a heavy mass.", "Values are capped at 50 mₑ. A heavier mass is only rough, and the interpolation's noise can make it far too light.", "In reality an actinide's 5f bands are much changed by spin–orbit coupling and by correlation, which are left out, so the figures for any edge that is made of them are only a rough guide.", "Coordinates of k are in the reciprocal axes of the conventional cell.", "The remaining notes are on the crystal's structure and ground state.", "Nearly all the compounds of Cm from which the hull is built are copies of like elements' compounds, so a missing competing phase is likelier than usual.", "A partly filled 5f shell has several states in r²SCAN, and a calculation can end in one that is up to 0.1 eV per atom above the lowest, with another gap and another ranking of the magnetic orders.", "The ground state's moments on curium are the spins alone, without the orbital moments that spin–orbit coupling brings. The real moments on curium, and their order, may be quite different, or they may vanish.", "r²SCAN puts the filled 5f levels of curium too high and the empty ones too low, so the real gap may be much wider than r²SCAN's, as it was by 1.5 to 2 eV in our tests of three dioxides.", "r²SCAN can choose the wrong magnetic order, or give one to a crystal that really has none."], "caution": "Some of these results are doubtful; see the notes after them.", "values": {"electron_mass_mₑ": 13, "electron_masses_by_direction_mₑ": {"at 3° from c": 7.1, "along b": 12, "at 3° from the normal to the bc plane": "over 50"}, "electron_density_of_states_mass_mₑ": 9.9, "effective_density_of_conduction_states_at_300_K_per_cm3": 7.9e+20, "conduction_bottom_at": "near k = (1.03, 0, −0.35)", "distance_to_the_next_conduction_band_of_its_spin_eV": 0.0, "distance_to_the_conduction_bottom_of_the_other_spin_eV": 2.71, "hole_mass_mₑ": 22, "hole_masses_by_direction_mₑ": {"at 5° from the normal to the bc plane": 11, "at 5° from c": 37, "along b": "over 50"}, "hole_density_of_states_mass_mₑ": 11, "effective_density_of_valence_states_at_300_K_per_cm3": 9.7e+20, "valence_top_at": "zone-boundary point k = (1, 0, 0)", "distance_to_the_next_valence_band_of_its_spin_eV": 0.0, "distance_to_the_valence_top_of_the_other_spin_eV": 0.21}, "structure": {"cell": {"a": 13.659, "b": 6.647, "c": 8.009, "beta": 125.49}, "sites": [["K", "8f", 0.1728, 0.0126, 0.2376], ["Cm", "4e", 0, 0.5202, 0.25], ["F", "4e", 0, 0.8448, 0.25], ["F", "8f", 0.0774, 0.3673, 0.0719], ["F", "8f", 0.1101, 0.2585, 0.4342], ["F", "8f", 0.1821, 0.4003, 0.8732]], "relaxed_in": "r²SCAN", "starting_structure": "a guess, made by putting other elements into another crystal's structure, with its cell estimated from like compounds, by learned potentials and a fit to DFT's volumes"}, "ground_state": {"method": "r²SCAN", "program": "dft", "energy_above_hull_meV_per_atom": 53, "magnetic_order": "ferromagnetic"}, "notes_on_the_results": {"notes": ["Electrons, whose edge lies at a point near k = (1.03, 0, −0.35): 7.08 mₑ at 3° from c, 11.9 along b and 83 at 3° from the normal to the bc plane, with a harmonic mean of 12.7. Their density-of-states mass, that of one band with both spins which would hold as many carriers as all their valleys do, is 9.94 mₑ. At the edge's own wavevector, the next band of its spin lies 0.06 eV higher. Among the states within 0.1 eV of the edge, that vertical distance falls to zero. The other spin's edge lies about 2.71 eV higher.", "Holes, whose edge lies at the zone-boundary point k = (1, 0, 0): 11.3 mₑ at 5° from the normal to the bc plane, 36.7 at 5° from c and 56 along b, with a harmonic mean of 22.5. Their density-of-states mass, that of one band with both spins which would hold as many carriers as all their valleys do, is 11.5 mₑ. At the edge's own wavevector, the next band of its spin lies 0.11 eV lower. Among the states within 0.1 eV of the edge, that vertical distance falls to zero. The other spin's edge lies about 0.21 eV lower.", "HSE06 puts the conduction bottom near k = (0.67, 0, −0.67), so the electrons' masses may differ from these.", "HSE06 puts the valence top near k = (0.67, 0, −0.67), so the holes' masses may differ from these.", "The gap of these bands, 0.20 eV, is well under HSE06's, 1.00, so their edges may be other states than the real ones, or have other shapes."], "on_the_method": {"known_error": "We have no test on magnets or on bands as narrow as its electrons' and holes', whose masses depend strongly on the functional, and whose real carriers often hop as small polarons."}}, "run_times": {"this_property": ["r²SCAN single point with band energies, 6 runs (20 atoms, 144 k-points, spin-polarised): from 31 s (bands at 55 k-points) to 63 s (bands at 241 k-points) on 16 vCPUs (AMD EPYC), summing to 5.1 min.", "BoltzTraP2, band interpolation and Boltzmann transport (20 atoms, 20 bands, 550 irreducible k-points): 11 s on 4 vCPUs (AMD EPYC).", "Together these used 82 vCPU-minutes."]}}